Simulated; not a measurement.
{"formula": "Ta3CoAl2C", "space_group": "Fd-3m", "property": "phonon-limited electrical resistivity", "method": {"name": "Harmonic phonons and their coupling to the electrons by linear response in r²SCAN, without spin–orbit coupling, and then the Boltzmann equation, whose result our own script scales to the converged plasma energy", "program": "dft", "known_error": "In our tests it gave 0.35 to 1.6 times the measured resistivities of 37 compounds, and typically 0.85 times."}, "notes": ["The mesh of phonons stands for a supercell 12 Å wide. The electrons' smearing of 0.4 eV, with which the phonons were calculated, can hide a weak charge-density wave. For the sums over the Fermi surface, the phonons and their coupling were interpolated onto a much denser mesh.", "The wire is a square one along an edge of the cubic cell, whose walls scatter every electron diffusely. Wires in other directions may differ: in our two tests on cubic metals, they gave up to 7% more in NiAl, and about twice as much in ReO₃.", "Spin–orbit coupling is left out, which may matter with Ta.", "In our tests on 20 superconductors, λ in r²SCAN was typically 1.5 times the value inferred from experiment."], "caution": "Some of these results are doubtful; see the notes after them.", "structure": {"origin_choice": 2, "cell": {"a": 11.536}, "sites": [["Ta", "48f", 0.4359, 0.125, 0.125], ["Co", "16c", 0, 0, 0], ["Al", "32e", 0.2065, 0.2065, 0.2065], ["C", "16d", 0.5, 0.5, 0.5]], "relaxed_in": "r²SCAN", "starting_structure": "a calculated one from the Materials Project"}, "values": {"resistivity_300K_microohm_cm": 59, "resistivity_rise_300K_percent_per_K": 0.39, "resistivity_77K_microohm_cm": 8.7, "resistivity_of_8nm_wire_along_best_of_three_axes_300K_microohm_cm": 81, "current_weighted_mean_free_path_300K_nm": 5.2, "drude_lifetime_300K_fs": 15, "electronic_thermal_conductivity_by_wiedemann_franz_300K_W_per_m_K": 12, "plasma_energy_eV": 2.4, "root_mean_square_fermi_speed_1e6_m_per_s": 0.3, "states_of_both_spins_at_fermi_level_per_eV_per_atom": 0.34, "electron_phonon_coupling_lambda": 0.27, "transport_electron_phonon_coupling": 0.28, "phonon_energy_below_which_half_of_the_transport_coupling_lies_meV": 17, "phonon_energy_below_which_half_of_the_resistivity_at_77K_lies_meV": 15}, "ground_state": {"method": "r²SCAN", "program": "dft", "energy_above_hull_meV_per_atom": 0, "magnetic_order": "none"}, "notes_on_the_results": {"notes": ["The density of states is averaged over much less than 0.1 eV, and a mean over that range differs from it.", "In μΩ cm, the resistivity is 1207 times the transport coupling, λ_tr, over the square of the plasma energy in eV, times 0.91 for how fully 300 K excites the phonons, and times 1.07 for the rest: the current favours the states that scatter least, and the bands change within kT of the Fermi level. The rise with temperature and the value at 77 K are by Ziman's formula, which at 77 K lay 10 to 80% above the full Boltzmann equation in our tests.", "The mean free path isn't scaled to the converged plasma energy, and its convergence with the mesh for the Fermi surface wasn't checked. With an eighth of the points on the mesh for the Fermi surface, the resistivity comes out 2% lower, and the wire's differs by 2%. The full mesh's density of states is within 3% of the converged one. The phonons' own mesh wasn't refined. At q = (0.5, 0.5, 0.5) in the reciprocal axes of the cell that is given, where a distortion would double the primitive cell, the phonons are merely interpolated, so an instability there could be missed."]}, "run_times": {"this_property": ["r²SCAN single point, 2 runs (28 atoms): 9 s (3×3×3 k-mesh) and 14 s (6×6×6 k-mesh) on 4 vCPUs (AMD EPYC).", "r²SCAN relaxation (28 atoms, 5×5×5 k-mesh, 3 steps): 8 s on 16 vCPUs (AMD EPYC).", "r²SCAN DFPT electron–phonon coupling with its ground state, Boltzmann resistivity and Eliashberg equations (28 atoms, 108 k-points, 4-point q-mesh, 2,048-point fine k- and q-mesh): 2.1 h on 60 vCPUs (Intel Xeon).", "Together these used 128 vCPU-hours."]}}